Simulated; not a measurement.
{"formula": "Li2AlO(BO3)", "space_group": "P2_1/c", "property": "Seebeck coefficient against doping and temperature", "of": {"carriers": "holes"}, "method": {"name": "Boltzmann equation at a constant relaxation time, on r²SCAN's bands with spin–orbit coupling", "program": "The DFT code and BoltzTraP2 26.3.1", "known_error": "In our only tests with gaps over 1 eV in r²SCAN, on three oxides and TiCoSb, whose gaps reach 2.2 eV, it fell short of all 14 measured coefficients, typically by a third. Our checks add no k-points between the lines that a note describes, so a value can occasionally be off by several times what they show, above all where many bands cross near an edge, as in a supercell."}, "notes": ["Each mass is that of one parabolic band with as many holes and the same conductivity or Seebeck coefficient.", "While one sign of carrier conducts, the coefficient depends on how the relaxation time changes with energy, and not on its length. The second set of values has scattering in proportion to the density of states, which in doped crystals missed measurements by more, nearly always falling short, and sometimes had the wrong sign.", "Doping only moves the Fermi level in the static crystal's bands, which is crude at 10²¹ per cm³. Phonon drag and polarons are left out, and whether the crystal can be so doped or so heated isn't calculated.", "The remaining notes are on the crystal's structure and ground state.", "The gap in r²SCAN is typically 20 to 30% too narrow, by our tests."], "caution": "Some of these results are doubtful; see the notes after them.", "values": {"net_doping_per_cm3": [1e+18, 1e+19, 1e+20, 1e+21], "seebeck_coefficient_microvolt_per_K": {"300 K": [787, 589, 390, 190], "600 K": [820, 622, 423, 222], "900 K": [840, 642, 443, 243]}, "seebeck_coefficient_with_scattering_by_density_of_states_microvolt_per_K": {"300 K": [775, 577, 378, 181], "600 K": [819, 621, 422, 222], "900 K": [845, 646, 448, 248]}, "seebeck_coefficient_by_axis_microvolt_per_K": {"best conducting": {"300 K": [790, 592, 393, 191], "600 K": [820, 622, 423, 222], "900 K": [840, 642, 443, 243]}, "second": {"300 K": [782, 584, 385, 186], "600 K": [817, 619, 420, 219], "900 K": [837, 638, 440, 239]}, "third": {"300 K": [851, 653, 454, 247], "600 K": [890, 691, 492, 292], "900 K": [904, 705, 506, 306]}}, "conductivity_over_relaxation_time_1e18_per_ohm_m_s": {"300 K": [0.0035, 0.035, 0.35, 3.2], "600 K": [0.0022, 0.021, 0.21, 2.0], "900 K": [0.0015, 0.015, 0.15, 1.4]}, "conductivity_over_relaxation_time_by_axis_1e18_per_ohm_m_s": {"best conducting": {"300 K": [0.0056, 0.056, 0.56, 5.2], "600 K": [0.0035, 0.035, 0.35, 3.2], "900 K": [0.0024, 0.024, 0.24, 2.2]}, "second": {"300 K": [0.0048, 0.048, 0.47, 4.3], "600 K": [0.0028, 0.028, 0.28, 2.6], "900 K": [0.0019, 0.019, 0.19, 1.8]}, "third": {"300 K": [0.00012, 0.0012, 0.013, 0.13], "600 K": [0.00013, 0.0013, 0.013, 0.13], "900 K": [0.00012, 0.0012, 0.012, 0.12]}}, "fermi_level_below_the_valence_band_top_eV": {"300 K": [-0.19, -0.13, -0.07, -0.01], "600 K": [-0.43, -0.31, -0.19, -0.06], "900 K": [-0.67, -0.49, -0.31, -0.13]}, "conductivity_mass_in_electron_masses": {"300 K": [8.1, 8.1, 8.1, 8.7], "600 K": [13, 13, 13, 14], "900 K": [19, 19, 19, 20]}, "seebeck_mass_in_electron_masses": {"300 K": [9.7, 9.7, 9.6, 8.8], "600 K": [6.3, 6.3, 6.2, 5.8], "900 K": [4.9, 4.9, 4.9, 4.6]}, "highest_power_factor_over_relaxation_time_1e10_W_per_m_K2_s": {"300 K": 12, "600 K": 9.8, "900 K": 8.2}, "doping_at_that_power_factor_per_cm3": {"300 K": 1e+21, "600 K": 1e+21, "900 K": 1e+21}, "seebeck_coefficient_at_that_power_factor_microvolt_per_K": {"300 K": 193, "600 K": 222, "900 K": 243}, "gap_of_these_bands_eV": 5.67}, "structure": {"cell": {"a": 6.282, "b": 5.049, "c": 10.27, "beta": 95.79}, "sites": [["Li", "4e", 0.1061, 0.1368, 0.2882], ["Li", "4e", 0.2257, 0.1714, 0.5721], ["Al", "4e", 0.4988, 0.6489, 0.658], ["B", "4e", 0.2013, 0.6773, 0.4409], ["O", "4e", 0.0505, 0.7022, 0.8598], ["O", "4e", 0.2642, 0.087, 0.9206], ["O", "4e", 0.3026, 0.6942, 0.0495], ["O", "4e", 0.3992, 0.1441, 0.2157]], "relaxed_in": "r²SCAN", "starting_structure": "a measured one from the Crystallography Open Database"}, "ground_state": {"method": "r²SCAN", "program": "dft", "energy_above_hull_meV_per_atom": 13, "magnetic_order": "none"}, "notes_on_the_results": {"notes": ["The holes are so heavy that they may hop rather than move in bands, which the calculation assumes.", "The bands have a gap of 5.67 eV, against a gap of 5.67 eV without spin–orbit coupling.", "Within 0.3 eV of their top, the valence bands have maxima at the zone-boundary point k = (0.5, 0.5, 0) (one valley), at the zone-boundary point k = (0.5, 0.5, −0.5) (one valley), at the zone-boundary point k = (0, 0, 0.5) (one valley, 0.04 eV lower), at Γ (one valley, 0.10 eV lower) and further off at other points. Here k is in the reciprocal axes of the conventional cell. Valleys with a barrier of under 15 meV between them count as one. Where two bands cross, the interpolation can make the crossing look like a valley.", "The sums count the calculated bands' states within 1.2 eV of the band edges, with BoltzTraP2's limit on the Fermi function's argument (fd._FD_XMAX) set to 60. For the second set, our script finds the mean squared velocity at each energy in bins of 0.005 meV, on up to eight randomly shifted k-meshes.", "BoltzTraP2 interpolated the bands from 457 k-points that symmetry leaves distinct, and misses further points near the edges by about 1 meV. The crystal's lattice planes lie up to 10.2 Å apart, so each k-point near a band edge was put on a line of 12 across the zone, at right angles to those planes. As a check, the sums were repeated with lines of half as many, and with a Fourier series that is smoother from one line to the next, each time with other random shifts. That changes the given tables of Seebeck coefficients and conductivities by 2% or less, with a coefficient's size taken as at least 86 μV/K and at most 500.", "The values without an axis are for grains of all orientations side by side. In so low a symmetry the axes are the conductivity's principal ones, which are found anew at each doping and temperature. It can conduct under 5% as well along the third as it does at best, so the coefficient there is of little use.", "The highest power factor is sought among the dopings of 10¹⁷ to 10²¹ per cm³ that give the coefficient the carriers' own sign, and leave the Fermi level within 0.5 eV of the gap. At 600 and 900 K it is still rising at one of those limits."]}, "run_times": {"this_property": ["r²SCAN+SOC single point with band energies, 3 runs (32 atoms, 32 k-points): from 24 s (bands at 42 k-points) to 42 s (bands at 134 k-points) on 16 vCPUs, summing to 95 s.", "r²SCAN+SOC single point with band energies, 2 runs (32 atoms, 32 k-points): 65 s (bands at 144 k-points) and 98 s (bands at 143 k-points) on 16 vCPUs (Intel Xeon).", "BoltzTraP2, band interpolation and Boltzmann transport, 3 runs (32 atoms, 18 bands): from 17 s (457 irreducible k-points) to 22 s (298 irreducible k-points) on 4 vCPUs (AMD EPYC), summing to 58 s.", "BoltzTraP2, band interpolation and search for valleys (32 atoms, 18 bands, 176 irreducible k-points): 2 s on 4 vCPUs (Intel Xeon).", "Together these used 73 vCPU-minutes."]}}